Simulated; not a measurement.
{"formula": "C3H3InO6", "space_group": "P6_3", "property": "point defect", "of": {"defect": "H vacancy", "site": ["H", "6c", 0.2039, 0.6971, 0.788]}, "method": {"name": "r²SCAN+rVV10 supercell at one k-point, searched from several starting structures in PBEsol, corrected for its size, and set against HSE06's band edges", "program": "VASP 6.6.1, with our DFT code for the band edges and the permittivity, and pydefect 0.10.1 for the correction", "known_error": "This sort of defect wasn't checked systematically, but donors' levels deeper than 0.1 eV were 0.4 eV from measured ones on average, and anion vacancies' 0.6 eV, and localised holes were up to 0.8 eV too deep; formation energies were 0.5 eV off for Schottky and Frenkel pairs, nearly all in halides, and a like calculation of neutral oxygen vacancies was 0.8 eV off."}, "notes": ["The remaining notes are on the crystal's structure and ground state.", "The gap in r²SCAN+rVV10 is typically 20 to 30% too narrow, by our tests."], "caution": "Some of these results are doubtful; see the notes after them.", "structure": {"cell": {"a": 12.521, "c": 6.734}, "sites": [["In", "6c", 0.0199, 0.3458, 0], ["H", "6c", -0.0148, 0.1419, 0.6744], ["H", "6c", 0.2039, 0.6971, 0.788], ["H", "6c", 0.2197, 0.5382, 0.268], ["C", "6c", 0.0802, 0.2182, 0.6601], ["C", "6c", 0.1251, 0.6066, 0.8239], ["C", "6c", 0.2243, 0.7639, 0.2827], ["O", "6c", 0.0196, 0.5775, 0.7601], ["O", "6c", 0.0477, 0.8485, 0.5531], ["O", "6c", 0.1124, 0.3187, 0.7478], ["O", "6c", 0.1469, 0.5374, 0.9313], ["O", "6c", 0.1555, 0.6815, 0.4043], ["O", "6c", 0.1736, 0.3647, 0.1812]], "relaxed_in": "r²SCAN+rVV10", "starting_structure": "a measured one from the Crystallography Open Database"}, "values": {"host_band_gap_eV": 6.8, "stable_charges": [1, -1], "transition_levels": [{"charges": "+1/-1", "above_valence_band_eV": 3.85, "below_conduction_band_eV": 2.95}], "formation_energy_with_fermi_level_at_valence_band_top_eV": {"+1": -2.37, "-1": 5.33}, "formation_energy_with_fermi_level_in_mid_gap_eV": 1.04, "growth_for_these_energies": {"chemical_potentials_from_elements_at_0_K_eV": {"H": -0.64}, "in_equilibrium_with": ["the phases into which the crystal would decompose, in its place", "elemental C", "solid CO₂ from the Materials Project", "solid In(OH)₃ from the Materials Project", "solid InO(OH) from the Materials Project"]}}, "ground_state": {"method": "r²SCAN+rVV10", "program": "our DFT code", "energy_above_hull_meV_per_atom": 130, "magnetic_order": "none"}, "notes_on_the_results": {"notes": ["Charges from +1 to −1 were calculated, in a supercell of 156 atoms whose images lie 12.5 Å apart. There, at one mean-value k-point, away from Γ, VASP relaxed ten defect structures with PBEsol, and then, with r²SCAN+rVV10, the best at each charge that the defect held. A relaxation stops, often at its first step in the second functional, once it is predicted to gain under 4 meV more in the first or 8 meV in the second, and that gain is counted. One that runs out of steps may have up to 50 meV left. The size correction (after Kumagai and Oba) uses a static permittivity of 4.6 to 5.0 by axis. Of three sites it is on the one that is lowest at a charge of −1, by 0.72 and 0.89 eV in PBEsol. Its other charges were started only there, and on another site its levels may differ.", "Aligned by the mean electrostatic potential, HSE06's valence-band top lies 0.78 eV below r²SCAN+rVV10's, and its conduction-band bottom 0.57 eV above r²SCAN+rVV10's, whose gap is 5.46 eV with the supercell's settings. Unless it is said below, a deep level stays put while those edges move, so its depth changes by that edge's shift.", "The level (+1/−1) takes more than one electron at once (negative U), and there the charge 0 lies 0.16 eV higher with its hole self-trapped (and its self-interaction taken out).", "At a charge of −1, one O atom nearby moves 1.6 Å away from the site, and then has 1 C at 1.29 Å, while one other O atom moves 0.8 Å away from the site. At a charge of +1, one H atom nearby moves 1.0 Å towards the site, and then has 1 C at 1.10 Å.", "By these energies the crystal can't form from H₂ and O₂ at 1000 K and 1 bar (−0.71 eV for H and −1.10 eV for O), so, of the growths that its competing phases allow, the one that needs the least of those gases is taken, whether or not it is the best. These energies put the crystal 130 meV per atom above its competing phases of other formulas, so it is taken as level with them, which narrows the chemical potentials' range or fixes them.", "The energy for the charge of 0 is that of a trapped hole, with its self-interaction taken out.", "The following capture's numbers are only for information, and aren't settled, since one of its two states is never stable. At a charge of 0 the defect can capture an electron from the conduction-band bottom, which frees 3.11 eV. The atoms then move, and give 1.27 eV to phonons, so the emission peaks at 1.84 eV. Of that relaxation, 0.32 eV is the correction for the cell's size, mostly for the ions' polarisation beyond it. The motion and its forces are only those within the cell. By the forces that set off that motion, the phonons' mean energy is 85 meV, and so the Huang–Rhys factor is 15. That makes the band 0.77 eV wide at half its height in the cold, and 0.80 eV at 300 K. The two states' parabolas cross 0.66 eV up, which is the classical barrier to capture without light. Any error in HSE06's gap passes into these energies. This capture is at the level (0/−1), 3.69 eV above the valence-band top and 3.11 eV below the conduction-band bottom. That isn't among the levels above, since the state at a charge of 0 misses being stable by 0.16 eV where it comes nearest. In that state the hole traps itself. 27% of its orbital is on one O, with 28% in all on two In, 14% on one C and 11% on another O nearby. The first O's bond to C, of 1.26 Å, shortens by 0.05 Å, and its bond to In, of 2.50 Å, lengthens by 1.08 Å. The angle between those two bonds closes from 85° to 58°. Stiff modes rule the phonons' mean energy, and far softer ones may rule the atoms' motion, so that Huang–Rhys factor can't be trusted. The electron is taken from its band's edge, though by this method it first traps itself in this crystal, by 1.42 eV, which would lower the zero-phonon line by as much. In our tests in GaN, this method's emission peaks were 0.15 to 0.9 eV too low.", "With the Fermi level at the valence-band top, the formation energy is 1.64 eV at a charge of 0. By these runs that charge is never stable.", "With the Fermi level less than 2.37 eV above the valence-band top, or less than 1.47 eV below the conduction-band bottom, its energy is below zero, so it would form until it had pushed the Fermi level back. No growth is in equilibrium with so unstable a crystal. Its own atoms' chemical potentials are on average 0.13 eV higher than those that are used, and one element's may be many times that, which would shift the formation energies, but not the levels.", "Only the nearest neighbours are listed, so longer bonds may be left out. HSE06 often makes so wide a gap too narrow, by a few tenths of an eV or, in the widest, by over 2 eV, so levels may lie further from one edge or both than is given, and one just inside the true gap may be missed. The edges' error also passes into the formation energies of charged states, and of those with a shallow or localised carrier."]}, "run_times": {"this_property": ["Our DFT code, r²SCAN single point, 2 runs (78 atoms): 17 s (16 k-points) and 25 s (54 k-points) on 16 vCPUs.", "Our DFT code, r²SCAN single point with band energies, 3 runs (78 atoms): from 13 s (16 k-points, bands at 3 k-points) to 29 s (16 k-points, bands at 28 k-points) on 16 vCPUs (AMD EPYC), summing to 61 s.", "Our DFT code, HSE06 single point (78 atoms, 12 k-points): 3.9 min on 32 vCPUs (Intel Xeon).", "Our DFT code, r²SCAN DFPT Γ-point phonons, permittivity and Born charges with their ground state (78 atoms, 16 k-points, further k-points of its own for the field's response): 7.1 min on 16 vCPUs (AMD EPYC).", "pydefect, finite-size charge corrections, 17 runs: 2 to 6 s each on 4 vCPUs, summing to 54 s.", "Its runs, timed or not, include those on the perfect crystal, and any on an element, but not those behind its hull of competing phases."]}}